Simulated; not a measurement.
{"formula": "Sr2MgIrO6", "space_group": "I4/m", "property": "band gap", "method": {"name": "HSE06, without phonons or spin–orbit coupling", "program": "dft", "known_error": "In our one test on a magnet of a 4d or 5d metal HSE06's gap was about 2 eV wider than the measured one, and in 44 magnetic insulators of 3d metals it missed by 0.7 eV on average."}, "notes": ["Whether the gap is direct is judged in the zone of the magnetic cell, which is twice as large as the crystal's primitive cell and folds its bands.", "Spin–orbit coupling, which is left out, may change this gap.", "The remaining notes are on the crystal's structure and ground state.", "The magnetic orders were compared without spin–orbit coupling, which is strong on Ir, and can change which is lowest.", "r²SCAN can choose the wrong magnetic order, or give one to a crystal that really has none."], "caution": "Some of these results are doubtful; see the notes after them.", "structure": {"cell": {"a": 5.554, "c": 7.935}, "sites": [["Sr", "4d", 0, 0.5, 0.25], ["Mg", "2a", 0, 0, 0], ["Ir", "2b", 0, 0, 0.5], ["O", "4e", 0, 0, 0.2575], ["O", "8h", 0.2241, 0.2913, 0]], "relaxed_in": "r²SCAN", "starting_structure": "a calculated one from the Open Quantum Materials Database"}, "values": {"band_gap_eV": 1.53, "gap_type": "indirect", "least_direct_gap_eV": 1.78, "band_gap_with_spin_orbit_eV": null}, "ground_state": {"method": "r²SCAN", "program": "dft", "energy_above_hull_meV_per_atom": 0, "band_gap_eV": 0.36, "band_gap_with_spin_orbit_eV": 0.42, "magnetic_order": "antiferromagnetic", "kind_of_order_is_decided_in_this_method": false}, "notes_on_the_results": {"notes": ["HSE06 can hold up moments and open a false gap in a compound of a 4d or 5d metal that is really a metal, as many ruthenates and molybdates are.", "HSE06 with spin–orbit coupling isn't set up here for magnets. The change that the coupling makes in r²SCAN would leave a gap of 1.59 eV, but what it does to this partly filled shell there needn't hold in HSE06.", "The remaining notes are on the crystal's structure and ground state.", "The crystal's relaxation began in space group R-3 with 10 atoms in the primitive cell, and didn't keep that symmetry, though it ended within 0.03 Å of some that it had lacked.", "The magnetic order is undecided, since the states that were compared may fill their orbitals differently."]}, "run_times": {"this_property": ["HSE06 single point with band energies (20 atoms, 36 k-points, bands at 8 k-points, spin-polarised): 62 s on 16 vCPUs (AMD EPYC)."]}}